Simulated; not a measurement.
{"formula": "Ge(SeO3)2", "space_group": "P2_1/c", "property": "point defect", "of": {"defect": "F on O's site", "site": ["O", "4e", 0.2882, 0.7128, 0.5872]}, "method": {"name": "r²SCAN supercell at one k-point, searched from several starting structures in PBEsol, corrected for its size, and set against HSE06's band edges", "program": "VASP 6.6.1, with our DFT code for the band edges and the permittivity, and pydefect 0.10.1 for the correction", "known_error": "Twenty donors' levels were 0.15 eV from measured ones on average, but the seven deeper than 0.1 eV were 0.4 off and the worst 1.4; formation energies were 0.5 eV off for Schottky and Frenkel pairs, nearly all in halides, and a like calculation of neutral oxygen vacancies was 0.8 eV off."}, "notes": ["The remaining notes are on the crystal's structure and ground state.", "The gap in r²SCAN is typically 20 to 30% too narrow, by our tests."], "caution": "Some of these results are doubtful; see the notes after them.", "values": {"host_band_gap_eV": 5.83, "stable_charges": [1, 0, -1], "transition_levels": [{"charges": "+1/0", "above_valence_band_eV": 2.69, "below_conduction_band_eV": 3.14}, {"charges": "0/-1", "above_valence_band_eV": 4.19, "below_conduction_band_eV": 1.64}], "formation_energy_with_fermi_level_at_valence_band_top_eV": {"+1": -1.76, "0": 0.93, "-1": 5.12}, "formation_energy_with_fermi_level_in_mid_gap_eV": 0.93, "growth_for_these_energies": {"favours_the_defect": "most", "chemical_potentials_from_elements_at_0_K_eV": {"F": -2.36, "O": -1.15}, "in_equilibrium_with": ["elemental Se", "solid GeF₄ from the Materials Project", "solid GeSe₂F₁₂ (structure by analogy)"]}, "unpaired_electrons": {"+1": 0, "0": 1, "-1": 0}, "capture_of_a_carrier": {"charge_before": 1, "captures": "electron", "zero_phonon_line_eV": 3.14, "relaxation_energy_eV": 2.12, "mean_phonon_energy_meV": 49, "huang_rhys_factor": 43.3, "classical_barrier_to_nonradiative_capture_eV": 0.12, "emission_peak_if_radiative_eV": 1.02, "emission_width_at_300_K_eV": 0.88}}, "structure": {"cell": {"a": 5.067, "b": 6.879, "c": 8.83, "beta": 124.1}, "sites": [["Ge", "2a", 0, 0, 0], ["Se", "4e", 0.3106, 0.1727, 0.7964], ["O", "4e", 0.1951, 0.0891, 0.242], ["O", "4e", 0.2882, 0.7128, 0.5872], ["O", "4e", 0.2839, 0.1604, 0.9828]], "relaxed_in": "r²SCAN", "starting_structure": "a calculated one from the Materials Project"}, "ground_state": {"method": "r²SCAN", "program": "our DFT code", "energy_above_hull_meV_per_atom": 0, "magnetic_order": "none"}, "notes_on_the_results": {"notes": ["Charges from +1 to −1 were calculated, in a supercell of 72 atoms whose images lie 10.1 Å apart. There, at one mean-value k-point, away from Γ, VASP relaxed 14 defect structures with PBEsol, and then, with r²SCAN, the best at each charge that the defect held. A relaxation stops, often at its first step in the second functional, once it is predicted to gain under 4 meV more in the first or 8 meV in the second, and that gain is counted. One that runs out of steps may have up to 50 meV left. The size correction (after Kumagai and Oba) uses a static permittivity of 6.4 to 8.9 by axis. Of three sites it is on the one that is lowest at a charge of +1, by 0.03 and 0.09 eV in PBEsol. Its other charges were started only there, and on another site its levels may differ.", "Aligned by the mean electrostatic potential, HSE06's valence-band top lies 0.70 eV below r²SCAN's, and its conduction-band bottom 0.43 eV above r²SCAN's, whose gap is 4.70 eV with the supercell's settings. Unless it is said below, a deep level stays put while those edges move, so its depth changes by that edge's shift.", "At a charge of +1, it has 1 Se at 1.86 Å and 1 Ge at 2.14 Å, where O had 1 Se at 1.71 Å and 1 Ge at 1.90 Å. At a charge of 0, with one unpaired electron and 63% of the atoms' spin on one Se, it has 1 Ge at 1.80 Å, where O had 1 Se at 1.71 Å and 1 Ge at 1.90 Å (of which 1 Se is now 2.55 Å away). At a charge of −1, it has 1 Ge at 1.78 Å, where O had 1 Se at 1.71 Å and 1 Ge at 1.90 Å (of which 1 Se is now 2.88 Å away), and one Se atom has moved 1.0 Å away from the defect's site.", "At a charge of +1 the defect can capture an electron from the conduction-band bottom, which frees 3.14 eV. The atoms then move, by 4.7 amu^½ Å in mass-weighted distance, and give 2.12 eV to phonons, so the emission peaks at 1.02 eV. Of that relaxation, 0.29 eV is the correction for the cell's size, mostly for the ions' polarisation beyond it. The motion and its forces are only those within the cell. By the forces that set off that motion, the phonons' mean energy is 49 meV, and so the Huang–Rhys factor is 43. That makes the band 0.76 eV wide at half its height in the cold, and 0.88 eV at 300 K. The two states' parabolas cross 0.12 eV up, which is the classical barrier to capture without light. Any error in HSE06's gap passes into these energies. Stiff modes rule the phonons' mean energy, so the Huang–Rhys factor is a lower bound. The electron is taken from its band's edge, though by this method it first traps itself in this crystal, by 0.71 eV, which would lower the zero-phonon line by as much. In our tests in GaN, this method's emission peaks were 0.15 to 0.9 eV too low.", "F₂ and O₂ are taken as no richer than at 1000 K and 1 bar, and all else is at 0 K. With the Fermi level less than 1.76 eV above the valence-band top, or less than 0.71 eV below the conduction-band bottom, its energy is below zero, so it would form until it had pushed the Fermi level back.", "Only the nearest neighbours are listed, so longer bonds may be left out. HSE06 often makes so wide a gap too narrow, by a few tenths of an eV or, in the widest, by over 2 eV, so levels may lie further from one edge or both than is given, and one just inside the true gap may be missed. The edges' error also passes into the formation energies of charged states, and of those with a shallow or localised carrier."]}, "run_times": {"this_property": ["Our DFT code, r²SCAN single point (18 atoms, 40 k-points): 8 s on 4 vCPUs (AMD EPYC).", "Our DFT code, HSE06 single point with band energies (18 atoms, 24 k-points, bands at 5 k-points): 74 s on 16 vCPUs (AMD EPYC).", "Our DFT code, r²SCAN single point with band energies (18 atoms, 72 k-points, bands at 4 k-points): 12 s on 4 vCPUs (AMD EPYC).", "Our DFT code, r²SCAN DFPT Γ-point phonons, permittivity and Born charges with their ground state (18 atoms, 40 k-points, further k-points of its own for the field's response): 30 s on 16 vCPUs (AMD EPYC).", "pydefect, finite-size charge corrections, 14 runs: 2 to 3 s each on 4 vCPUs, summing to 38 s.", "Its runs, timed or not, include those on the perfect crystal, and any on an element, but not those behind its hull of competing phases."]}}